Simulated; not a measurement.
{"material": "amorphous Si₆₁Al₃₉ oxynitride with 42% N", "nominal_atomic_percent": {"Al": 15.65, "N": 25.14, "O": 34.72, "Si": 24.48}, "how_its_cells_were_made": "The learned potential PET-MAD-S 1.6 cooled 6 melts of about 100 atoms (starting temperature 3900 to 4200 K) at 85 to 93 K/ps, with its pressure corrected to DFT's, to 45% of their starting temperature, and then to 300 K in a few ps. VASP, in r²SCAN+rVV10 without spin, then relaxed each glass's atoms and volume at 0 K. Springs kept the hot anions from pairing. So fast a quench leaves more disorder than a real glass has, and the composition may really crystallise or unmix.", "cell": "Number 2 of 6. One cell's values scatter about the glass's.", "atoms_in_the_cell": {"Al": 15, "N": 25, "O": 35, "Si": 25}, "structure": {"method": "A learned potential's quench, last relaxed in r²SCAN+rVV10 by our DFT code.", "cubic_cell_side_angstrom": 10.506, "positions_angstrom": {"Al": [[2.45, 5.76, 4.02], [6.5, 7.88, 2.85], [9.54, 1.16, 4.2], [3.62, 9.88, 3.36], [9.08, 7.82, 6.6], [0.59, 0.5, 2.07], [0.14, 3.02, 6.36], [5.38, 7.52, 8.01], [3.55, 5.91, 6.61], [6.56, 0.46, 8.37], [7.82, 0.57, 2.37], [0.67, 1.54, 9.3], [3.73, 7.29, 1.71], [2.06, 4.03, 8.73], [7.41, 2.13, 5.46]], "N": [[3.48, 0.78, 7.34], [10.2, 5.87, 1.22], [1.95, 9.95, 2.71], [7.72, 4.31, 7.9], [6.96, 4.06, 5.11], [2.31, 7.08, 2.76], [6.34, 0.79, 6.36], [0.29, 3.06, 8.18], [9.28, 1.71, 5.95], [6.43, 6.44, 3.91], [2.11, 5.51, 7.7], [8.66, 9.57, 6.39], [1.11, 4.52, 3.45], [0.25, 7.51, 6.95], [4.88, 3.11, 1.05], [5.02, 0.74, 1.67], [0.44, 0.37, 7.82], [3.89, 4.96, 4.95], [10.03, 5.6, 8.9], [9.2, 3.68, 10.16], [7.56, 1.65, 0.9], [1.15, 7.37, 9.72], [4.79, 8.62, 2.56], [7.74, 6.62, 6.3], [5.36, 1.34, 9.39]], "O": [[2.02, 9.42, 6.08], [3.44, 8.4, 0.41], [4.2, 0.33, 4.67], [2.38, 1.46, 9.72], [0.16, 8.49, 1.6], [4.97, 7.27, 6.24], [6.83, 4.45, 2.21], [6.76, 6.93, 9.16], [2.85, 2.38, 2.92], [3.61, 3.3, 8.53], [5.27, 5.54, 7.81], [7.03, 9.56, 2.33], [3.76, 7.52, 8.53], [4.6, 5.83, 1.39], [2.34, 9.54, 8.83], [8.29, 0.78, 8.41], [1.6, 2.78, 5.45], [6.38, 4.61, 10.21], [10.39, 1.37, 0.53], [9.57, 4.46, 6.19], [7.77, 1.46, 3.88], [7.1, 7.11, 1.38], [6.57, 8.75, 4.98], [6.28, 9.15, 10.49], [0.44, 8.24, 4.31], [5.25, 2.8, 3.66], [4.8, 2.69, 6.1], [8.93, 5.35, 3.6], [9.52, 3.34, 2.13], [0.51, 1.76, 3.43], [8.94, 8.02, 10.24], [1.47, 4.22, 10.39], [6.26, 9.18, 7.69], [9.48, 0.09, 2.76], [2.4, 6.89, 5.46]], "Si": [[6.35, 7.14, 5.4], [0.82, 6.47, 8.21], [6.51, 5.19, 8.75], [10.49, 4.84, 10.41], [10.37, 7.43, 0.41], [2.67, 8.16, 9.55], [1.6, 2.94, 3.84], [4.56, 1.08, 6.06], [6.97, 9.7, 6.23], [5.86, 1.82, 0.45], [7.35, 7.81, 10.49], [5.61, 4.64, 1.13], [2.03, 10.3, 7.46], [9.38, 0.44, 7.21], [9.36, 4.06, 8.51], [3.72, 1.73, 8.82], [5.03, 3.79, 4.95], [9.05, 2.51, 0.78], [1.27, 8.38, 2.84], [4.38, 2.25, 2.41], [1.27, 8.02, 5.71], [10.14, 4.83, 2.61], [7.33, 5.06, 3.59], [8.02, 4.92, 6.32], [5.56, 9.66, 1.44]]}}, "density": {"method": "The volume that VASP's r²SCAN+rVV10 gave after the learned potential's quench.", "known_error": "It was 4% from the measured density (root mean square) in 45 oxide glasses and dense films.", "g_per_cm3": 2.89}, "thermal_conductivity": {"method": "Calculated by the harmonic theory of Allen and Feldman, in r²SCAN+rVV10 without spin, by our plane-wave PAW DFT code. That relaxed the cell's atoms again at its volume, to 0.003 eV/Å, and found its force constants by perturbation theory, at 500 eV and Γ. They were interpolated to 4×4×4 wavevectors, with the long-ranged forces of the Born charges. A mode's diffusivity sums its couplings to the others by the heat flux, and we gave that sum's delta function a Gaussian's standard deviation of 1.6 meV, which is four spacings of the lower half of the modes. The modes have Bose–Einstein statistics, and the structure is frozen at every temperature. Anharmonicity, the long free paths of sound waves, any electrons' heat and a film's interfaces are left out.", "known_error": "It usually reads low, and it failed its check on films. For about 55 bulk oxide glasses at room temperature, it gave a median 0.8 of the measured value, and 0.65 to 1.1 for eight in ten. About a quarter of those were measured as diffusivities, which we multiplied by our own heat capacities. For 19 oxide and nitride films the median was 0.8 too, but that range was 0.5 to 1.6, and it predicted the changes between one laboratory's films no better than assuming none. In–Zn and In–Ga–Zn oxides read 0.45 to 0.75, and no oxide of Hf or Zr could be checked. Other temperatures are nearly unchecked, and the cold values can be much lower still, as Si₃N₄'s was at 100 K.", "at_300_k_w_per_m_k": 1.19, "along_x_y_and_z_at_300_k_w_per_m_k": [1.23, 1.16, 1.18], "by_temperature_w_per_m_k": {"100 K": 0.472, "150 K": 0.736, "200 K": 0.935, "250 K": 1.08, "300 K": 1.19, "400 K": 1.34, "500 K": 1.43, "600 K": 1.49}}, "dielectric_response": {"method": "Perturbation theory in r²SCAN+rVV10 by our DFT code, on a shifted 2×2×2 mesh, with the ions' part from the harmonic modes at Γ. One soft mode can dominate that part in a cell.", "known_error": "These weren't themselves checked against measurements. In 356 oxide cells both constants were a median 2% above those of a method in VASP, whose static constant erred by about 25% against measured oxides. That one was 1.6 to 1.8 times too high for five of nine films with much La or Zr, and only 0.4 to 0.6 of the four highest measured constants, those of Nb₂O₅, SrTa₂O₆, LaLuO₃ and a bismuth borate.", "electronic_dielectric_constant": 3.18, "static_dielectric_constant": 7.95, "mean_born_charges_e": {"Al": 2.76, "N": -2.23, "O": -1.89, "Si": 3.22}}, "run_times": ["r²SCAN+rVV10 relaxation, perturbation theory with a field and Allen–Feldman sums in our DFT code (100 atoms): 367 s on 16 vCPUs (AMD EPYC)."]}